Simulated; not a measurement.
{"formula": "Rb3CeY2Te6", "space_group": "C2/m", "property": "electric field gradients and quadrupole couplings", "method": {"name": "r²SCAN+rVV10", "program": "dft", "known_error": "In our tests on 74 crystals, none a known magnet or with a U, 83 quadrupole couplings lay typically 10% from the measured ones, but small ones can be far off, and in four salts with nearly degenerate d orbitals Fe's Mössbauer splittings were mostly 1.6 to 3 times too large."}, "notes": ["The gradients are for atoms at rest. Vzz is the tensor's principal value of largest size. A coupling is the size of eQVzz/h, for the isotope's tabulated quadrupole moment Q (Stone, IAEA, INDC(NDS)-0833, 2021). A site's number counts its element's sites in the structure's order.", "Spin–orbit coupling is left out, which can move the gradients at and beside Ce and Te. In our tests it moved some heavy elements' by next to nothing, and Bi's in Bi₂Se₃ by over half.", "The gradients are those of the magnetic state, whose order, uneven filling of the orbitals or slight distortion can give a site a gradient or an asymmetry that the structure's symmetry forbids. Where it makes a site's atoms differ, the largest is given. An NQR line leaves out the hyperfine field of that order, which would split it.", "The remaining notes are on the crystal's structure and ground state.", "r²SCAN leaves the 4f electron of trivalent Ce at the Fermi level, which can make an insulator a metal. A partly filled 4f shell has several states in r²SCAN, and a calculation can end in one that is up to 0.1 eV per atom above the lowest.", "r²SCAN+rVV10 can choose the wrong magnetic order, or give one to a crystal that really has none."], "caution": "The crystal's structure or ground state is in some doubt; see the notes after the results.", "values": {"sites": {"Rb1": {"Vzz_1e21_V_per_m2": -3.34, "asymmetry": 0.06, "Vzz_axis": "at 37° to its shortest bond (to Te)", "isotope": "87Rb", "quadrupole_coupling_size_MHz": 10.8, "highest_NQR_line_MHz": 5.39}, "Rb2": {"Vzz_1e21_V_per_m2": -3.24, "asymmetry": 0.06, "Vzz_axis": "at 44° to its shortest bond (to Te)", "isotope": "87Rb", "quadrupole_coupling_size_MHz": 10.5, "highest_NQR_line_MHz": 5.24}, "Ce": {"Vzz_1e21_V_per_m2": null}, "Y": {"Vzz_1e21_V_per_m2": 0.28, "asymmetry": 0.24}, "Te1": {"Vzz_1e21_V_per_m2": -3.33, "asymmetry": 0.41}, "Te2": {"Vzz_1e21_V_per_m2": -3.28, "asymmetry": 0.35}}}, "structure": {"cell": {"a": 7.88, "b": 13.65, "c": 8.83, "beta": 107.32}, "sites": [["Rb", "2a", 0, 0, 0], ["Rb", "4g", 0, 0.3362, 0], ["Ce", "2d", 0, 0.5, 0.5], ["Y", "4h", 0, 0.167, 0.5], ["Te", "4i", 0.2255, 0, 0.7031], ["Te", "8j", 0.2393, 0.329, 0.7044]], "relaxed_in": "r²SCAN+rVV10", "starting_structure": "a calculated one from the Alexandria database"}, "ground_state": {"method": "r²SCAN+rVV10", "program": "dft", "energy_above_hull_meV_per_atom": 2, "magnetic_order": "ferromagnetic", "kind_of_order_is_decided_in_this_method": false}, "notes_on_the_results": {"notes": ["In 10²¹ V/m², Vzz comes out as +1.5 (asymmetry 0.12) at Ce. That isn't given as a value, since the f shell may be partly filled, and this calculation can't be relied on for which of its orbitals are filled.", "The remaining notes are on the crystal's structure and ground state.", "The magnetic order is undecided, since the lowest states are too close to rank with confidence.", "The magnetic order is in doubt, since the runs that ranked the orders may have filled the orbitals differently.", "Beside the open 4f shell of trivalent Ce, the gap in r²SCAN+rVV10 usually opens at the 4f levels, and one of this size was typically a third of HSE06's in our tests."]}, "run_times": {"this_property": ["r²SCAN+rVV10 single point with electric field gradients (12 atoms, 100 k-points, spin-polarised): 2.0 min on 16 vCPUs (Intel Xeon)."]}}